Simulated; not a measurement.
{"formula": "Rh3Pt2B2", "space_group": "C2/m", "property": "electric field gradients and quadrupole couplings", "method": {"name": "r²SCAN", "program": "dft", "known_error": "These runs use the DFT code's usual PAW data, as the ground state did."}, "notes": ["The gradients are for atoms at rest. Vzz is the tensor's principal value of largest size. A coupling is the size of eQVzz/h, for the isotope's tabulated quadrupole moment Q (Stone, IAEA, INDC(NDS)-0833, 2021). A site's number counts its element's sites in the structure's order.", "Spin–orbit coupling is left out, which can move the gradients at and beside Pt. In our tests it moved some heavy elements' by next to nothing, and Bi's in Bi₂Se₃ by over half.", "We haven't compared a gradient at Pt with measurement, so the known error doesn't cover it.", "The gradients are those of the magnetic state, whose order, uneven filling of the orbitals or slight distortion can give a site a gradient or an asymmetry that the structure's symmetry forbids. Where it makes a site's atoms differ, the largest is given. An NQR line leaves out the hyperfine field of that order, which would split it."], "caution": "Some of these results are doubtful; see the notes after them.", "structure": {"cell": {"a": 9.04, "b": 2.822, "c": 7.193, "beta": 110.36}, "sites": [["Rh", "2a", 0, 0, 0], ["Rh", "4i", 0.1089, 0, 0.4123], ["Pt", "4i", 0.3261, 0, 0.2094], ["B", "4i", 0.3484, 0, 0.7753]], "relaxed_in": "r²SCAN", "starting_structure": "a calculated one from the Alexandria database"}, "values": {"sites": {"Rh1": {"Vzz_1e21_V_per_m2": -0.84, "asymmetry": 0.18}, "Rh2": {"Vzz_1e21_V_per_m2": 2.48, "asymmetry": 0.08}, "Pt": {"Vzz_1e21_V_per_m2": -6.49, "asymmetry": 0.28, "Vzz_axis": "along b"}, "B": {"Vzz_1e21_V_per_m2": 0.51, "asymmetry": 0.52, "isotope": "11B", "quadrupole_coupling_size_MHz": 0.497, "highest_NQR_line_MHz": 0.26}}}, "ground_state": {"method": "r²SCAN", "program": "dft", "energy_above_hull_meV_per_atom": 98, "magnetic_order": "ferromagnetic", "kind_of_order_is_decided_in_this_method": false}, "notes_on_the_results": {"notes": ["By Löwdin's projections in the DFT code, Pt's d orbitals hold 8.88 electrons, and dxy + dx²−y² − (dxz + dyz)/2 − dz² is +0.06, with z along the axis of Vzz. These counts move charge from anions to cations, so they compare only between sites with like neighbours, and to about 0.03 electron. A positive imbalance makes Vzz more positive, but uneven p orbitals, which aren't counted, often outweigh it.", "The gradient at Pt is what is left of large parts that cancel.", "At Rh1, Rh2 and B, a coarser mesh of k-points may change the gradient by up to a quarter, or by 0.04 × 10²¹ V/m² where it is small.", "The remaining notes are on the crystal's structure and ground state.", "The magnetic order is undecided, since the lowest states are too close to rank with confidence. DFT often gives a metal weak moments that the real one lacks, so this one's may not be real.", "We don't give the band gap with spin–orbit coupling, which is in doubt."]}, "run_times": {"this_property": ["r²SCAN single point with electric field gradients (7 atoms, 4,563 k-points, spin-polarised): 82 s on 16 vCPUs (Intel Xeon).", "r²SCAN single point with electric field gradients on a coarser k-mesh as a check (7 atoms, 2,304 k-points, spin-polarised): 2.0 min on 16 vCPUs (Intel Xeon).", "r²SCAN single point (7 atoms, 1,152 k-points, spin-polarised): 61 s on 16 vCPUs (Intel Xeon).", "Together these used 70 vCPU-minutes."]}}